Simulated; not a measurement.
{"formula": "LiF", "space_group": "Fm-3m", "property": "relaxed structure and ground state", "method": {"name": "rVV10", "program": "VASP 6.6.1", "in_general": "The crystal is relaxed with density functional theory in VASP, a plane-wave PAW code, using rVV10, a nonlocal van der Waals functional, with spin. DFT starts from a learned potential's guess (PET-MAD or PET-OMat) where that lies near the starting structure, and from the starting structure too where the guess goes far. A few collinear magnetic orders are tried wherever a moment survives, and the relaxation keeps the starting symmetry unless such an order lowers it. All this is at 0 K, for perfectly ordered crystals, without zero-point energy, spin–orbit coupling or a Hubbard U. VASP gives the energies, forces and stresses, and our own optimiser moves the atoms and the cell, with the stress corrected for the finite cutoff."}, "structure": {"cell": {"a": 4.031}, "sites": [["Li", "4a", 0, 0, 0], ["F", "4b", 0.5, 0.5, 0.5]], "relaxed_in": "rVV10", "starting_structure": "a measured one from the Crystallography Open Database", "before_relaxation": {"space_group": "Fm-3m", "cell": {"a": 4.028}, "sites": [["Li", "4a", 0, 0, 0], ["F", "4b", 0.5, 0.5, 0.5]]}}, "values": {"volume_Å3_per_atom": 8.19, "density_g_per_cm3": 2.63, "formation_energy_eV_per_atom": -3.114, "band_gap_eV": 8.84, "least_direct_gap_eV": 8.84, "magnetic_order": "none"}, "measured": ["Measured at an unlisted temperature: a = 4.028 Å (Ott, Zeitschrift für Kristallographie, 1926; COD 1010990). Cells that old were often given in kX units, and so may be 0.2% too short. The relaxed volume is 0.2% larger."], "notes_on_the_results": {"notes": ["Relaxed LiF: space group Fm-3m, 2 atoms in the primitive cell, 8.19 Å³ per atom, 2.63 g/cm³", "Neighbours: Li has 6 F at 2.02 Å [LiF₆ octahedron]. F has 6 Li at 2.02 Å. The shortest Li–Li distance is 2.85 Å.", "Formation energy: −3.114 eV per atom, from bcc Li (space group Im-3m) and F₂ molecules.", "Magnetism: no moments survive from a start with parallel spins.", "Band gap (rVV10): 8.84 eV, direct, at Γ."]}, "run_times": {"this_calculation": ["VASP, rVV10 single point, 2 runs (2 atoms): 10 s (7×7×7 k-mesh, spin-polarised, light settings) and 11 s (11×11×11 k-mesh) on 16 vCPUs (AMD EPYC).", "The learned potential PET-OMat, finite-difference Hessian to precondition DFT's relaxation (2 atoms): 11 s on 4 vCPUs (Intel Xeon).", "VASP, rVV10 relaxation (2 atoms, 7×7×7 k-mesh, 3 steps): 10 s on 16 vCPUs (AMD EPYC).", "VASP, rVV10 single point with band energies (2 atoms, 8×8×8 k-mesh, bands at 141 k-points): 13 s on 16 vCPUs (AMD EPYC).", "Together these used 12 vCPU-minutes."]}}